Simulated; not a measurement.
{"formula": "Cs2KCuF6", "space_group": "Fm-3m", "property": "Bader charges", "method": {"name": "r²SCAN, with Bader's analysis of the density", "program": "our DFT code", "known_error": "In our tests on over 100 crystals, our DFT code's and VASP's mean charges of an element differed by 0.01 e in the median, and by about 0.3 e at most, in perchlorates, where our DFT code's match a calculation with all the electrons."}, "notes": ["A Bader charge is not an oxidation state: in a salt it's usually smaller, and in an alloy it also counts how the atoms share the space.", "Our own script averages the atoms' charges, and gives any maximum of the density on a bond between two like atoms of a non-metal or metalloid to those atoms.", "The remaining notes are on the crystal's structure and ground state.", "r²SCAN can choose the wrong magnetic order, or give one to a crystal that really has none."], "caution": "The crystal's structure or ground state is in some doubt; see the notes after the results.", "values": {"mean_charges_e": {"Cs": 0.92, "K": 0.89, "Cu": 1.75, "F": -0.75}, "mean_basin_volumes_Å3": {"Cs": 33.0, "K": 17.8, "Cu": 7.0, "F": 14.7}}, "structure": {"cell": {"a": 8.947}, "sites": [["Cs", "8c", 0.25, 0.25, 0.25], ["K", "4a", 0, 0, 0], ["Cu", "4b", 0.5, 0.5, 0.5], ["F", "24e", 0.2874, 0, 0]], "relaxed_in": "r²SCAN", "starting_structure": "a calculated one from the Materials Project"}, "ground_state": {"method": "r²SCAN", "program": "our DFT code", "energy_above_hull_meV_per_atom": 0, "magnetic_order": "antiferromagnetic"}, "notes_on_the_results": {"notes": ["The remaining notes are on the crystal's structure and ground state.", "Without a U, the gap in r²SCAN of a compound with moments on an open d shell can be several times too narrow."]}, "run_times": {"this_property": ["Our DFT code, r²SCAN single point with Bader charges (20 atoms, 108 k-points, spin-polarised): 16 s on 16 vCPUs (AMD EPYC)."]}}